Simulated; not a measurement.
{"formula": "BaAu4SnSb2", "space_group": "P4/mmm", "property": "optical response and colour of a metal", "method": {"name": "r²SCAN+rVV10", "program": "dft", "known_error": "In our tests on 21 metals, its reflectance near 633 nm missed the measured one by 4 percentage points in the median, but by 19 to 28 in copper, TiN and AuAl₂, and in an earlier test by 38 in VN."}, "notes": ["The spectrum is that of independent particles, without local fields or spin–orbit coupling. The free electrons' damping isn't calculated, but taken as 0.1 eV. The transitions between bands are smeared by 0.1 eV, and their lifetimes, which would smooth peaks and dips, are left out.", "A reflectance is a flat surface's at normal incidence, and the colour is that of its mirror reflection in daylight. They and ε are means over polarisations. The film is free-standing and has that mean ε, and the sunlight is AM1.5G. The sphere is far smaller than the wavelength, and a value for a range is a mean over photon energy. The dip is the lowest clear local minimum from 390 to 750 nm, and its place is only rough.", "r²SCAN+rVV10 puts the filled d bands of Au too high, so any transitions from them begin too low, in a true metal by some tenths of an eV.", "The lowest plasmon is taken as the first energy at which ε₁ rises through zero with an ε₂ under 2, or under 5 if that zero is sharp. The strongest peak of energy loss can lie far higher. Over 8 eV ε₁ often grazes zero, so the plasmon can be many eV wide, and another zero could have counted. Its energy hasn't been tested against measurement."], "values": {"unscreened_plasma_energy_of_free_electrons_eV": 4.52, "least_unscreened_plasma_energy_over_polarisations_eV": 3.52, "polarisation_of_plasmon_and_onset": "across c", "lowest_plasmon_eV": 10.97, "interband_onset_eV": null, "reflectance_percent": {"450 nm": 60, "550 nm": 60, "633 nm": 60, "650 nm": 59}, "permittivity_at_633_nm": {"ε1": -3.8, "ε2": 25}, "dip_in_reflectance": {"wavelength_nm": 720, "reflectance_percent": 57}, "interband_ε2": {"0.5 eV": 28, "0.75 eV": 36, "1 eV": 28, "1.25 eV": 27, "1.5 eV": 26, "2 eV": 24, "3 eV": 11, "5 eV": 5.6}, "plasmonic_quality_−ε1/ε2_at_633_nm": 0.15, "colour_CIELAB": {"L*": 82, "a*": 1, "b*": 0, "C*": 1}, "sunlight_absorbed_by_an_opaque_piece_percent": 39, "daylight_through_a_10_nm_film_percent": 21, "width_of_hyperbolic_range_eV": 0.0, "absorption_of_a_small_sphere_in_water_um2_per_um3": {"400 to 700 nm": 15, "700 to 1350 nm": 5.2}, "mean_interband_ε2_from_800_to_2500_nm": 29}, "structure": {"cell": {"a": 4.917, "c": 8.265}, "sites": [["Ba", "1a", 0, 0, 0], ["Au", "4i", 0, 0.5, 0.3264], ["Sn", "1b", 0, 0, 0.5], ["Sb", "2h", 0.5, 0.5, 0.1763]], "relaxed_in": "r²SCAN+rVV10", "starting_structure": "a calculated one from the Alexandria database"}, "ground_state": {"method": "r²SCAN+rVV10", "program": "dft", "energy_above_hull_meV_per_atom": 69, "magnetic_order": "none"}, "notes_on_the_results": {"notes": ["The free electrons' plasma energy is 4.52 eV (4.9 across c and 3.5 along c). The plasmon is given for light polarised across c, where the crystal conducts best. That polarisation's ε₁ first rises through zero at 1.59 eV, but with an ε₂ of 25 that is too damped to count as a plasmon. The lowest zero that is sharp, or has little loss, is the plasmon at 10.97 eV.", "For light polarised across c, the ε₂ of the transitions between bands is already over 1 at 0.3 eV, the lowest energy that is looked at, so no onset is given. A clear window, in which it stays under 1 just above the plasmon, is looked for only where the plasmon lies under 5 eV.", "At 633 nm, depending on the polarisation, it reflects 63% across c and 54% along c, a contrast of 9 points.", "The absorption of a small sphere of it in water has no strong, clear peak between 0.5 and 5 eV, but rises to 77 μm² per μm³ by 5 eV. The sphere's plasmon needs ε₁ near −3.5 and a small ε₂.", "From 0.79 eV to 1.41 eV, ε₁ is negative for one polarisation and positive for another, and that is the widest of several such stretches. But to count as hyperbolic it has to be larger in size than ε₂ in both, and no such range is 0.05 eV wide. Within that stretch it comes nearest at 1.10 eV, where ε is −7.5 + 29i across c and 6.3 + 25i along c."]}, "run_times": {"this_property": ["r²SCAN+rVV10 single point with independent-particle optics (8 atoms, 294 k-points, 147-point k-mesh for the optics, 127 bands, k·p interpolation between the k-points): 69 s on 4 vCPUs (AMD EPYC)."]}}